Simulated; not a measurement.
{"formula": "KMnPuCl6", "space_group": "P-31c", "property": "relaxed structure and formation energy", "method": {"name": "r²SCAN+U (U = 1.7 eV on Mn and 1 eV on Pu)", "program": "dft", "known_error": "On 18 oxides and halides of Np and Pu in our tests, each left out of the fit of its elements' energies, it missed measured formation enthalpies by 0.04 eV per atom on average, but, partly against estimated enthalpies, it put some halides 0.05 to 0.27 too low."}, "notes": ["A learned potential took the relaxation's first steps, and DFT finished it. No distortion of lower symmetry was looked for, except any that an order of spins or orbitals brings, so the crystal may be unstable against one.", "The values with spin–orbit coupling rest on a further run, with no atom moved and the spins started along c. All the others leave it out.", "The hull is built from a list of measured and predicted phases of these elements, in the same method. Most of those were relaxed by a learned potential and then loosely by DFT, which in a few left the potential's cell as it was.", "The energies of the metals with a U, and of O₂, F₂ and Cl₂, each have a shift that is fitted to measured formation enthalpies.", "The density takes Pu's mass number as 244.", "The formation energy is relative to bcc K, Mn's fitted energy, Pu's fitted energy and Cl₂'s fitted energy.", "Our list of phases has no other structure of this formula, so none was compared.", "The moments on plutonium are the spins alone, without the orbital moment, which opposes the spin and is usually as large or larger. The real moments on plutonium, and their order, may be quite different, or they may vanish. With five 5f electrons plutonium's real moment is about 1 μB at most, and with six it is zero, so a larger spin here doesn't mean a larger real moment.", "Plutonium has no stable isotope, so this crystal is radioactive.", "The formation energy isn't corrected for spin–orbit coupling.", "In our tests on five chlorides and bromides, the gap in r²SCAN with a U was up to 1.5 eV too narrow.", "With spin–orbit coupling a gap in r²SCAN+U is usually too narrow, so it needn't be nearer the real one than the gap without.", "r²SCAN+U can choose the wrong magnetic order, or give one to a crystal that really has none."], "caution": "Some of these results are doubtful; see the notes after them.", "values": {"formation_energy_eV_per_atom": -2.137, "energy_above_hull_meV_per_atom": 23, "band_gap_eV": 2.01, "gap_is_direct": true, "least_direct_gap_eV": 2.01, "density_g_per_cm3": 3.31, "volume_Å3_per_atom": 30.71, "magnetic_order": "antiferromagnetic", "kind_of_order_is_decided_in_this_method": true, "net_moment_μB_per_formula_unit": 0.0, "band_gap_with_spin_orbit_eV": 1.86, "dimensions_of_bonding": 3, "is_polar": false, "nearest_neighbours_Å": {"Mn–Cl": 2.56, "Pu–Cl": 2.74, "K–Cl": 3.15}, "neighbours": {"K": "6 Cl at 3.15 Å [KCl₆ octahedron]", "Mn": "6 Cl at 2.56 Å [MnCl₆ octahedron, angles 86 to 95°]", "Pu": "6 Cl at 2.74 Å [PuCl₆ octahedron, angles 79 to 95°]", "Cl": "1 Mn at 2.56 Å, 1 Pu at 2.74 Å and 1 K at 3.15 Å"}, "shortest_distances_of_other_pairs_Å": {"Mn–Pu": 3.98}, "lowest_mixture_of_other_formulas": [{"formula": "K2PuCl5", "space_group": "Pnma", "share_of_atoms": 0.444, "formation_energy_eV_per_atom": -2.403, "structure_is_from": "the Materials Project"}, {"formula": "MnCl2", "space_group": "R-3m", "share_of_atoms": 0.333, "formation_energy_eV_per_atom": -1.637, "structure_is_from": "the Materials Project"}, {"formula": "PuCl3", "space_group": "P6_3/m", "share_of_atoms": 0.222, "formation_energy_eV_per_atom": -2.461, "structure_is_from": "the Materials Project"}], "energy_above_that_mixture_meV_per_atom": 23}, "structure": {"cell": {"a": 6.896, "c": 13.424}, "sites": [["K", "2b", 0, 0, 0], ["Mn", "2c", "1/3", "2/3", 0.25], ["Pu", "2d", "2/3", "1/3", 0.25], ["Cl", "12i", 0.02, 0.3759, 0.1398]], "relaxed_in": "r²SCAN+U (U = 1.7 eV on Mn and 1 eV on Pu)", "before_relaxation": {"source": "a calculated one from the Alexandria database", "space_group": "P-31c", "cell": {"a": 6.886, "c": 13.794}, "sites": [["K", "2b", 0, 0, 0], ["Mn", "2c", "1/3", "2/3", 0.25], ["Pu", "2d", "2/3", "1/3", 0.25], ["Cl", "12i", 0.0193, 0.3763, 0.1432]]}}, "notes_on_the_results": {"notes": ["Through its 6 Cl, Mn shares edges with 3 Pu. Through its 6 Cl, Pu shares edges with 3 Mn. That count leaves out K.", "An order of the f orbitals strains the crystal by up to 0.2% and shifts atoms by up to 0.02 Å, which is averaged out in the structure that is given.", "Occupations of the d and f shells' natural orbitals, out of 1 for each spin, with U = 1.7 eV on Mn and 1 eV on Pu: Mn, majority 1.00 × 5 and minority 0.09 × 2, 0.02 × 3; Pu, majority 1.00, 0.99 × 4, 0.07, 0.06 and minority 0.05, 0.04, 0.03, 0.02, 0.01 × 2, 0.00. These 5f orbitals are found without spin–orbit coupling, which would mix them, so the real states are combinations of them.", "The electrons with a U may settle in several states, and this is the lowest that a search found in this cell. The orbitals with a U have less symmetry than the starting structure, and the atoms were free to follow.", "The band gap is direct, at M."]}, "run_times": {"relaxation_and_ground_state": ["The learned potential PET-OMat, first guess at the structure, which DFT may not use (18 atoms): 10 s on 4 vCPUs (AMD EPYC).", "r²SCAN+U single point, 16 runs (18 atoms, spin-polarised): from 42 s (12 k-points, light settings) to 6.1 min (32 k-points) on 4 vCPUs (Intel Xeon), summing to 30 min.", "r²SCAN+U single point, 16 runs (spin-polarised): from 10 s (36 atoms, 6 k-points, light settings) to 3.4 min (18 atoms, 32 k-points) on 16 vCPUs, summing to 11 min.", "r²SCAN+U search for the lowest filling of the orbitals, 3 runs (18 atoms, spin-polarised, light settings): from 70 s (9 k-points) to 22 min (12 k-points) on 4 vCPUs (Intel Xeon), summing to 39 min.", "r²SCAN+U single point, with its SCF unconverged (18 atoms, 32 k-points, spin-polarised): 10 min on 4 vCPUs (Intel Xeon).", "r²SCAN+U relaxation, 6 runs (18 atoms, spin-polarised): from 46 s (16 k-points, 4 steps) to 12 min (75 k-points, 5 steps) on 16 vCPUs, summing to 25 min.", "r²SCAN+U single point with band energies, 3 runs (18 atoms, spin-polarised): from 53 s (12 k-points, bands at 10 k-points) to 2.0 min (75 k-points, bands at 21 k-points) on 16 vCPUs, summing to 3.9 min.", "r²SCAN+U+SOC single point with band energies, 2 runs (18 atoms, 12 k-points): 7.2 min (bands at 10 k-points) and 36 min (with a search for the band edges over many further k-points) on 16 vCPUs.", "Together these used 28 vCPU-hours."]}}